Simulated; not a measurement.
{"formula": "CuSCN", "space_group": "P6_3mc", "property": "point defect", "of": {"defect": "interstitial N"}, "method": {"name": "r²SCAN supercell at one k-point, searched from several starting structures in PBEsol, corrected for its size, and set against HSE06's band edges", "program": "VASP 6.6.1, with our DFT code for the band edges and the permittivity, and pydefect 0.10.1 for the correction", "known_error": "This sort of defect wasn't checked systematically, but donors' levels deeper than 0.1 eV were 0.4 eV from measured ones on average, and anion vacancies' 0.6 eV, and localised holes were up to 0.8 eV too deep; formation energies were 0.5 eV off for Schottky and Frenkel pairs, nearly all in halides, and a like calculation of neutral oxygen vacancies was 0.8 eV off."}, "notes": ["Charges from +1 to −3 were calculated, in a supercell of 56 atoms whose images lie 10.0 Å apart. There, at one mean-value k-point, away from Γ, VASP relaxed 20 defect structures with PBEsol, and then, with r²SCAN, the best at each charge that the defect held. A relaxation stops, often at its first step in the second functional, once it is predicted to gain under 4 meV more in the first or 8 meV in the second, and that gain is counted. One that runs out of steps may have up to 50 meV left. The size correction (after Kumagai and Oba) uses a static permittivity of 4.8 to 6.4 by axis.", "The remaining notes are on the crystal's structure and ground state.", "r²SCAN puts Cu's and Ag's filled d levels too high, so such a compound's gap is typically 0.6 to 1.1 eV too narrow, and can close."], "caution": "Some of these results are doubtful; see the notes after them.", "structure": {"cell": {"a": 3.789, "c": 10.915}, "sites": [["Cu", "2b", "1/3", "2/3", 0], ["C", "2b", "1/3", "2/3", 0.2793], ["N", "2b", "1/3", "2/3", 0.1726], ["S", "2b", "1/3", "2/3", 0.4315]], "relaxed_in": "r²SCAN", "starting_structure": "a calculated one from the Materials Project"}, "values": {"host_band_gap_eV": 3.2, "stable_charges": [0, -1, -2, -3], "transition_levels": [{"charges": "0/-1", "above_valence_band_eV": 0.91, "below_conduction_band_eV": 2.29}, {"charges": "-1/-2", "above_valence_band_eV": 2.08, "below_conduction_band_eV": 1.12}, {"charges": "-2/-3", "above_valence_band_eV": 2.26, "below_conduction_band_eV": 0.94, "kind": "hole localised at the defect"}], "formation_energy_with_fermi_level_at_valence_band_top_eV": {"+1": 3.9, "0": 3.37, "-1": 4.28, "-2": 6.36, "-3": 8.62}, "formation_energy_with_fermi_level_in_mid_gap_eV": 2.68, "growth_for_these_energies": {"chemical_potentials_from_elements_at_0_K_eV": {"N": 0.0}, "in_equilibrium_with": ["the phases into which the crystal would decompose, in its place"]}, "unpaired_electrons": {"0": 1, "-1": 0, "-2": 1, "-3": 0}, "capture_of_a_carrier": {"charge_before": -2, "captures": "electron", "zero_phonon_line_eV": 0.94, "relaxation_energy_eV": 0.57, "mean_phonon_energy_meV": 91, "huang_rhys_factor": null, "classical_barrier_to_nonradiative_capture_eV": 0.06, "emission_peak_if_radiative_eV": null, "emission_width_at_300_K_eV": null}}, "ground_state": {"method": "r²SCAN", "program": "our DFT code", "energy_above_hull_meV_per_atom": 286, "magnetic_order": "none"}, "notes_on_the_results": {"notes": ["Aligned by the mean electrostatic potential, HSE06's valence-band top lies 0.64 eV below r²SCAN's, and its conduction-band bottom 0.36 eV above r²SCAN's, whose gap is 2.20 eV with the supercell's settings. Unless it is said below, a deep level stays put while those edges move, so its depth changes by that edge's shift.", "At the level (−2/−3) the hole is localised on and around one N (one with 1 C and 1 Cu neighbours). Its energy is taken from the orbital that it empties, in the distorted cell with that orbital filled, since r²SCAN would spread it out, and moves with the valence-band top from r²SCAN to HSE06.", "At a charge of −3, it has 3 C at 1.44 Å, and 3 C atoms have moved 0.8 Å towards it. At a charge of −1, it has 1 C at 1.31 Å and 1 Cu at 1.92 Å, and one N atom has moved 1.1 Å away from it. At a charge of 0, with one unpaired electron and 76% of the atoms' spin on two N, it has 1 C at 1.33 Å and 1 Cu at 1.93 Å, and one N atom has moved 1.0 Å away from it. At a charge of −2 the defect has the localised hole. 42% of its orbital is on one N, with 22% on one Cu and 13% on another N nearby. The first N's bond to C, of 1.24 Å, lengthens by 0.02 Å, and its bond to Cu, of 1.86 Å, shortens by 0.03 Å. The angle between those two bonds opens from 128° to 151°.", "By these energies the crystal can't form from N₂ at 1000 K and 1 bar (−1.03 eV for N), so, of the growths that its competing phases allow, the one that needs the least of that gas is taken, whether or not it is the best. These energies put the crystal 282 meV per atom above its competing phases of other formulas, so it is taken as level with them, which narrows the chemical potentials' range or fixes them.", "At a charge of −2 the defect can capture an electron from the conduction-band bottom, which frees 0.94 eV. The atoms then move, by 5.5 amu^½ Å in mass-weighted distance, and give 0.57 eV to phonons, so the emission peaks at 0.37 eV. Of that relaxation, 0.21 eV is the correction for the cell's size, mostly for the ions' polarisation beyond it. The motion and its forces are only those within the cell. By the forces that set off that motion, the phonons' mean energy is 91 meV, and so the Huang–Rhys factor is 6.3. That makes the band 0.54 eV wide at half its height in the cold, and 0.55 eV at 300 K. The two states' parabolas cross 0.06 eV up, which is the classical barrier to capture without light. Any error in HSE06's gap passes into these energies. Stiff modes rule the phonons' mean energy, and far softer ones the atoms' motion, so that Huang–Rhys factor can't be trusted. By these energies so much of what the capture frees goes to phonons that it would hardly give light, so its peak and width are only for information. The electron is taken from its band's edge, though by this method it first traps itself in this crystal, by 0.42 eV, which would lower the zero-phonon line by as much. In our tests in GaN, this method's emission peaks were 0.15 to 0.9 eV too low.", "With the Fermi level less than 0.33 eV below the conduction-band bottom its energy is below zero, so it would form until it had pushed the Fermi level back. No growth is in equilibrium with so unstable a crystal. Its own atoms' chemical potentials are on average 0.28 eV higher than those that are used, and one element's may be many times that, which would shift the formation energies, but not the levels.", "The size correction reaches 2.7 eV, so the energy at a charge of −3 is less sure. The charge −2 is stable by only 0.09 eV, which is within this method's error, so it may not be stable at all. Each charge's spin was chosen at a k-point that splits degenerate levels, and in PBEsol unless another came close there, so a higher one may be the true one. Only its likeliest places were calculated, so a lower one may have been missed. Only the nearest neighbours are listed, so longer bonds may be left out. HSE06 often makes so wide a gap too narrow, by a few tenths of an eV or, in the widest, by over 2 eV, so levels may lie further from one edge or both than is given, and one just inside the true gap may be missed. The edges' error also passes into the formation energies of charged states, and of those with a shallow or localised carrier."]}, "run_times": {"this_property": ["Our DFT code, r²SCAN single point (8 atoms, 108 k-points): 6 s on 4 vCPUs (Intel Xeon 6975P-C).", "Our DFT code, HSE06 single point with band energies (8 atoms, 108 k-points, bands at 2 k-points): 28 s on 16 vCPUs (AMD EPYC).", "Our DFT code, r²SCAN single point with band energies (8 atoms, 192 k-points, bands at 4 k-points): 6 s on 4 vCPUs (Intel Xeon 6975P-C).", "Our DFT code, r²SCAN DFPT Γ-point phonons, permittivity and Born charges with their ground state (8 atoms, 147 k-points, further k-points of its own for the field's response): 1.9 min on 4 vCPUs (Intel Xeon Platinum 8259CL).", "pydefect, finite-size charge corrections, 33 runs: 2 to 6 s each on 4 vCPUs, summing to 90 s.", "Its runs, timed or not, include those on the perfect crystal, and any on an element, but not those behind its hull of competing phases."]}}